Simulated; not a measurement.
{"formula": "Ca3Ag8Al", "space_group": "R3m", "property": "Bader charges", "method": {"name": "r²SCAN, with Bader's analysis of the density", "program": "our DFT code", "known_error": "In our tests on over 100 crystals, our DFT code's and VASP's mean charges of an element differed by 0.01 e in the median, and by about 0.3 e at most, in perchlorates, where our DFT code's match a calculation with all the electrons."}, "notes": ["Sites are numbered by element in the order of the structure's list, and are given only where an element's atoms differ by 0.05 e or more.", "A Bader charge is not an oxidation state: in a salt it's usually smaller, and in an alloy it also counts how the atoms share the space.", "Our own script averages the atoms' charges, and gives any maximum of the density on a bond between two like atoms of a non-metal or metalloid to those atoms.", "Electrons between the atoms, as in an electride, count as an atom's unless the density has a maximum there."], "structure": {"cell": {"a": 5.602, "c": 27.732}, "sites": [["Ca", "3a", 0, 0, 0], ["Ca", "3a", 0, 0, 0.1296], ["Ca", "3a", 0, 0, 0.5178], ["Ag", "3a", 0, 0, 0.3186], ["Ag", "3a", 0, 0, 0.8191], ["Ag", "9b", 0.1671, 0.8329, 0.4013], ["Ag", "9b", 0.1675, 0.8325, 0.903], ["Al", "3a", 0, 0, 0.6395]], "relaxed_in": "r²SCAN", "starting_structure": "a calculated one from the Alexandria database"}, "values": {"mean_charges_e": {"Ca": 1.37, "Ag": -0.51, "Al": -0.02}, "charges_of_unlike_sites_e": {"Ag1": -0.37, "Ag2": -0.62, "Ag3": -0.54, "Ag4": -0.49}, "mean_basin_volumes_Å3": {"Ca": 14.8, "Ag": 22.9, "Al": 23.7}}, "ground_state": {"method": "r²SCAN", "program": "our DFT code", "energy_above_hull_meV_per_atom": 77, "magnetic_order": "none"}, "run_times": {"this_property": ["Our DFT code, r²SCAN single point with Bader charges (12 atoms, 392 k-points): 64 s on 4 vCPUs (Intel Xeon)."]}}